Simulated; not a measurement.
{"material": "amorphous Cu₅₆Ca₃₂B₁₂", "family": "amorphous metals", "design": {"base": "Cu", "second": "Ca", "second_percent": 32, "third": "B", "third_percent": 12, "fourth": null, "fourth_percent": 0}, "nominal_atomic_percent": {"B": 12.0, "Ca": 32.0, "Cu": 56.0}, "method": "One cell of this glass, which learned potentials quenched from the melt and DFT then relaxed. One cell's values scatter about the glass's. So fast a quench leaves more disorder than a real glass has, and the composition may really crystallise or unmix. VASP then calculated the cells in r²SCAN at one k-point, without spin. A cell counts as relaxed if no force is over 0.15 eV/Å. For the moduli, our DFT code relaxed the atoms of this cell further, to a tolerance of 0.01 eV/Å, in r²SCAN at one k-point, at VASP's volume and with spin treated as in VASP. No atom moved by more than 0.10 Å. Our DFT code then relaxed the atoms again under each of six strains, at ±1%. A cell gives no moduli if an atom then moves by over 0.15 Å. One k-point is coarse for a metal, so a finer mesh could move the moduli either way. The moduli are Voigt's averages, an upper bound. Neighbours are counted within the mean of their solid-angle shells (but within 0.4 Å of the sum of their covalent radii for a pair of B or P with B, Si, P or Ge), and their means are over the atoms. The mean bond length averages each kind of bond's median. The formation energy is from the elements' crystals and molecules, whose runs had their own cutoff and k-meshes, with no correction.", "check_against_measurements": {"summary": "Against measurements on amorphous metals, this method's mean error, and its root-mean-square error in a change, were: density 3% high and 9% (31 cases); Young's modulus 9% low and 17% (58 cases, and 2 with no value). Over amorphous materials of all sorts, they were 1% high and 2% for 50 bond lengths, and 1% high and 13% for 53 coordination numbers. No formation energy or thermal conductivity was compared. Magnetisations were compared almost only for alloys rich in Fe, Co and Ni. The spins start parallel, so a dilute alloy can keep a moment here and really be no ferromagnet, as Co₄₅Y₅₅ did, with 0.12 T. Moduli for which DFT relaxed the atoms under strain, as here, weren't compared with measurements. In those that were, a learned potential proposed how the atoms shift, which relaxes them less fully, and so gives stiffer values. So this record's method is probably further below measured moduli, on average, than that comparison shows.", "properties": {"density": {"bar": "missed, with an error in a change of 9%, against a bar of 5.5% and 80% for predicting no change", "least_change_taken_as_resolved": "10%"}, "Young's modulus": {"bar": "unchecked", "least_change_taken_as_resolved": "22%"}}}, "atoms_in_the_cell": {"B": 12, "Ca": 32, "Cu": 56}, "density_g_per_cm3": 4.586, "youngs_modulus_gpa": 43.198, "mean_coordination": 11.28, "mean_bond_length_angstrom": 2.893, "formation_energy_ev_per_atom": -0.002, "bulk_modulus_gpa": 56.789, "shear_modulus_gpa": 15.729, "failures": [], "structure_from_the_learned_potential": {"cubic_cell_side_angstrom": 12.252, "positions_angstrom": {"B": [[9.666, 4.453, 6.753], [0.54, 10.732, 7.895], [0.468, 4.456, 0.998], [12.22, 12.014, 6.877], [8.684, 0.963, 4.935], [0.796, 6.76, 4.525], [10.523, 3.359, 7.616], [12.181, 10.435, 6.296], [9.456, 5.914, 6.072], [0.705, 1.762, 10.392], [1.886, 0.609, 10.372], [8.903, 7.111, 5.174]], "Ca": [[6.086, 11.247, 0.815], [5.058, 4.253, 0.074], [6.548, 11.273, 5.847], [10.962, 6.146, 8.271], [11.206, 1.36, 0.548], [0.987, 10.594, 11.998], [4.752, 1.19, 3.534], [7.458, 6.89, 0.824], [2.335, 2.046, 0.895], [11.417, 0.3, 4.369], [7.077, 5.58, 7.166], [9.399, 10.485, 1.427], [7.264, 2.273, 7.493], [1.158, 8.202, 7.19], [10.154, 4.572, 11.787], [2.276, 11.041, 5.066], [12.014, 4.017, 5.112], [5.919, 7.313, 4.297], [5.132, 6.681, 9.625], [8.767, 4.826, 3.773], [2.364, 8.3, 2.269], [9.643, 9.851, 5.113], [11.099, 7.417, 2.357], [9.945, 8.485, 10.639], [1.393, 3.582, 8.313], [10.535, 11.874, 9.478], [5.376, 10.43, 9.414], [3.148, 4.804, 3.795], [0.905, 6.78, 11.261], [7.793, 2.276, 1.342], [3.661, 0.914, 7.894], [5.85, 1.478, 10.654]], "Cu": [[2.369, 5.279, 0.857], [0.2, 8.989, 4.717], [7.845, 10.303, 10.757], [9.179, 0.083, 6.785], [6.144, 8.677, 11.46], [8.486, 0.164, 11.542], [10.798, 9.424, 7.745], [3.357, 11.182, 1.528], [1.225, 1.355, 6.222], [4.04, 4.647, 7.053], [5.193, 8.616, 1.522], [2.188, 10.86, 9.248], [4.695, 6.213, 1.888], [0.775, 0.509, 8.641], [1.849, 1.711, 3.93], [2.754, 8.546, 9.995], [8.403, 10.158, 8.01], [7.928, 12.22, 3.387], [12.162, 10.255, 2.634], [11.227, 3.686, 2.196], [7.051, 4.073, 10.087], [0.271, 9.314, 9.49], [2.584, 6.185, 8.621], [1.351, 12.13, 2.406], [7.748, 12.19, 9.079], [0.674, 3.62, 11.39], [3.056, 2.803, 5.768], [5.394, 3.56, 5.35], [9.661, 2.15, 3.371], [8.775, 2.214, 10.441], [2.891, 4.846, 10.684], [3.81, 7.177, 12.088], [3.848, 9.626, 11.906], [4.423, 9.246, 5.621], [2.631, 7.746, 4.921], [9.551, 2.537, 5.862], [4.666, 10.154, 3.398], [5.964, 4.239, 3.04], [8.255, 6.132, 9.988], [7.06, 9.885, 3.092], [8.779, 7.93, 7.13], [11.246, 2.648, 9.555], [11.087, 6.971, 5.253], [3.611, 9.29, 7.813], [11.297, 1.555, 7.247], [7.281, 2.369, 4.4], [2.952, 2.406, 10.448], [8.497, 7.968, 3.405], [1.953, 5.743, 6.213], [4.136, 7.079, 6.801], [4.684, 3.744, 9.248], [0.684, 5.513, 2.716], [7.491, 8.296, 9.299], [9.197, 4.069, 8.98], [3.451, 11.993, 11.288], [6.197, 8.52, 7.221]]}}, "structure_relaxed_by_dft": {"cubic_cell_side_angstrom": 12.164, "positions_angstrom": {"B": [[9.584, 4.49, 6.714], [0.493, 10.646, 7.792], [0.397, 4.357, 1.027], [12.005, 11.929, 6.849], [8.672, 0.911, 4.896], [0.851, 6.75, 4.512], [10.501, 3.414, 7.518], [12.054, 10.37, 6.223], [9.373, 5.935, 6.005], [0.781, 1.711, 10.341], [1.961, 0.551, 10.221], [8.794, 7.084, 5.061]], "Ca": [[6.065, 11.218, 0.825], [4.911, 4.113, 0.151], [6.528, 11.289, 5.795], [10.88, 6.19, 8.21], [11.12, 1.323, 0.572], [1.006, 10.519, 11.863], [4.691, 1.142, 3.45], [7.34, 6.674, 0.813], [2.291, 1.901, 0.87], [11.344, 0.252, 4.302], [7.013, 5.565, 7.147], [9.288, 10.372, 1.395], [7.257, 2.314, 7.431], [1.16, 8.181, 7.099], [10.026, 4.497, 11.72], [2.286, 11.002, 5.178], [11.903, 4.019, 5.098], [5.882, 7.31, 4.268], [5.123, 6.698, 9.689], [8.639, 4.765, 3.798], [2.278, 8.241, 2.243], [9.532, 9.783, 4.997], [10.96, 7.298, 2.324], [9.836, 8.463, 10.624], [1.306, 3.616, 8.247], [10.507, 11.771, 9.42], [5.361, 10.438, 9.26], [3.113, 4.819, 3.771], [0.792, 6.675, 11.2], [7.734, 2.313, 1.329], [3.707, 1.097, 7.799], [5.874, 1.424, 10.58]], "Cu": [[2.274, 5.192, 0.848], [0.201, 8.953, 4.622], [7.837, 10.379, 10.557], [9.205, 0.074, 6.717], [6.317, 8.739, 11.419], [8.523, 0.211, 11.533], [10.712, 9.385, 7.652], [3.389, 11.011, 1.492], [1.156, 1.353, 6.164], [4.01, 4.55, 7.059], [5.145, 8.544, 1.498], [2.213, 10.745, 9.097], [4.618, 6.174, 1.884], [0.818, 0.523, 8.535], [1.789, 1.694, 3.854], [2.627, 8.418, 10.021], [8.322, 10.092, 7.935], [7.883, 12.145, 3.318], [12.009, 10.145, 2.508], [11.04, 3.685, 2.199], [7.075, 4.073, 10.213], [0.251, 9.198, 9.421], [2.619, 6.219, 8.542], [1.414, 11.911, 2.423], [7.781, 0.03, 8.921], [0.68, 3.562, 11.332], [2.932, 2.822, 5.685], [5.314, 3.437, 5.335], [9.56, 2.1, 3.363], [8.764, 2.152, 10.292], [2.851, 4.851, 10.59], [3.618, 7.095, 12.04], [3.945, 9.5, 11.743], [4.418, 9.225, 5.732], [2.684, 7.761, 4.868], [9.48, 2.537, 5.819], [4.532, 9.97, 3.445], [5.883, 4.184, 3.028], [8.22, 6.127, 9.95], [6.933, 9.853, 3.064], [8.732, 7.886, 7.039], [11.175, 2.615, 9.537], [11.017, 6.968, 5.208], [3.667, 8.913, 7.936], [11.19, 1.585, 7.228], [7.203, 2.277, 4.385], [2.92, 2.42, 10.347], [8.389, 7.904, 3.253], [1.975, 5.729, 6.149], [4.201, 6.936, 6.693], [4.722, 3.75, 9.273], [0.647, 5.442, 2.719], [7.462, 8.265, 9.242], [9.143, 4.076, 8.896], [3.498, 11.862, 11.204], [6.228, 8.502, 7.177]]}}, "run_times": ["tight r²SCAN relaxation in our DFT code, 6 runs (100 atoms): 27 to 51 s each on 16 vCPUs (AMD EPYC, Intel Xeon).", "r²SCAN relaxations in our DFT code at a strain of each sign, 13 runs (100 atoms): 58 to 292 s each on 16 vCPUs (AMD EPYC, Intel Xeon)."]}